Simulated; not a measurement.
{"formula": "Ra2InRuO6", "space_group": "Fm-3m", "property": "electric field gradients and quadrupole couplings", "method": {"name": "r²SCAN", "program": "dft", "known_error": "In our tests on 74 crystals, none a known magnet or with a U, 83 quadrupole couplings lay typically 10% from the measured ones, but small ones can be far off, and in four salts with nearly degenerate d orbitals Fe's Mössbauer splittings were mostly 1.6 to 3 times too large."}, "notes": ["The gradients are for atoms at rest. Vzz is the tensor's principal value of largest size. A coupling is the size of eQVzz/h, for the isotope's tabulated quadrupole moment Q (Stone, IAEA, INDC(NDS)-0833, 2021).", "Spin–orbit coupling is left out, which can move the gradients at and beside In. In our tests it moved some heavy elements' by next to nothing, and Bi's in Bi₂Se₃ by over half.", "We haven't compared a gradient at Ra with measurement, so the known error doesn't cover it.", "The gradients are those of the magnetic state, whose order, uneven filling of the orbitals or slight distortion can give a site a gradient or an asymmetry that the structure's symmetry forbids. Where it makes a site's atoms differ, the largest is given. An NQR line leaves out the hyperfine field of that order, which would split it.", "The remaining notes are on the crystal's structure and ground state.", "Nearly all the compounds of Ra from which the hull is built are copies of like elements' compounds, so a missing competing phase is likelier than usual.", "The magnetic orders were compared without spin–orbit coupling, which is strong on Ru, and can change which is lowest.", "r²SCAN can choose the wrong magnetic order, or give one to a crystal that really has none."], "caution": "The crystal's structure or ground state is in some doubt; see the notes after the results.", "values": {"sites": {"Ra": {"Vzz_1e21_V_per_m2": 0.6, "asymmetry": 0.0}, "In": {"Vzz_1e21_V_per_m2": -0.014, "asymmetry": 0.0, "isotope": "115In", "quadrupole_coupling_size_MHz": 0.255, "highest_NQR_line_MHz": 0.042}, "Ru": {"Vzz_1e21_V_per_m2": 0.028, "asymmetry": 0.0, "isotope": "101Ru", "quadrupole_coupling_size_MHz": 0.309, "highest_NQR_line_MHz": 0.093}, "O": {"Vzz_1e21_V_per_m2": 10.5, "asymmetry": 0.0, "Vzz_axis": "along ⟨100⟩ (along its bonds to In and Ru)", "isotope": "17O", "quadrupole_coupling_size_MHz": 6.52, "highest_NQR_line_MHz": 1.96}}}, "structure": {"cell": {"a": 8.313}, "sites": [["Ra", "8c", 0.25, 0.25, 0.25], ["In", "4a", 0, 0, 0], ["Ru", "4b", 0.5, 0.5, 0.5], ["O", "24e", 0.2621, 0, 0]], "relaxed_in": "r²SCAN", "starting_structure": "a guess, made by putting other elements into another crystal's structure, with its cell estimated from like compounds, by learned potentials and a fit to DFT's volumes"}, "ground_state": {"method": "r²SCAN", "program": "dft", "energy_above_hull_meV_per_atom": 0, "magnetic_order": "antiferromagnetic"}, "notes_on_the_results": {"notes": ["Among the atoms of O, Vzz lies along 3 different directions.", "By Löwdin's projections, O's p orbital along the axis of Vzz holds 1.49 electrons, and the two across it 1.73 each on average. These counts move charge from anions to cations, so they compare only between sites with like neighbours, and to about 0.03 electron. In our tests such counts followed large changes of a gradient, but not always those of about 10%.", "The remaining notes are on the crystal's structure and ground state.", "Without a U, the gap in r²SCAN of a compound with moments on an open d shell can be several times too narrow."]}, "run_times": {"this_property": ["r²SCAN single point with electric field gradients (20 atoms, 150 k-points, spin-polarised): 17 s on 16 vCPUs (Intel Xeon).", "r²SCAN single point (20 atoms, 150 k-points, spin-polarised): 17 s on 16 vCPUs (Intel Xeon).", "Together these used 9.1 vCPU-minutes."]}}